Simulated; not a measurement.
{"formula": "BaZnP", "space_group": "C2/m", "property": "plasma frequency and Fermi velocity", "method": {"name": "r²SCAN+rVV10", "program": "The DFT code and BoltzTraP2 26.3.1", "known_error": "In our tests on 28 metals, its plasma frequencies missed the measured ones by 13% in the median and were mostly too high, most of all in the magnets Fe and FeSn, at 1.7 and 2.6 times the measured."}, "notes": ["BoltzTraP2 interpolated the bands from 913 irreducible k-points. The sums over the Fermi surface are at 300 K, without spin–orbit coupling. The plasma frequency is Drude's, unscreened. All electrons are taken to have one mean free path λ, which isn't calculated. Correlations that make electrons heavier are left out."], "caution": "Some of these results are doubtful; see the notes after them.", "values": {"plasma_frequency_eV": 0.81, "rms_fermi_velocity_1e5_m_per_s": 2.17, "resistivity_times_mean_free_path_1e-16_ohm_m2": 190, "lowest_plasma_frequency_eV": 0.5, "highest_plasma_frequency_eV": 0.95, "resistivity_times_mean_free_path_along_best_axis_1e-16_ohm_m2": 150, "resistivity_times_mean_free_path_along_worst_axis_1e-16_ohm_m2": 363}, "structure": {"cell": {"a": 11.741, "b": 4.158, "c": 6.696, "beta": 91.39}, "sites": [["Ba", "4i", 0.1392, 0, 0.2686], ["Zn", "4i", 0.4192, 0, 0.1256], ["P", "4i", 0.1537, 0, 0.7562]], "relaxed_in": "r²SCAN+rVV10", "starting_structure": "a calculated one from the Alexandria database"}, "ground_state": {"method": "r²SCAN+rVV10", "program": "dft", "energy_above_hull_meV_per_atom": 96, "magnetic_order": "none"}, "notes_on_the_results": {"notes": ["The plasma frequency is 0.95 eV at 6° from [10−1], 0.89 along b and 0.50 at 24° from the normal to the ab plane, with a root mean square of 0.81. On their own k-mesh, these sums have 0.14 states per eV and atom at the Fermi level.", "The resistivity times λ is 150 × 10⁻¹⁶ Ω m² at 4° from [10−1], 157 along b and 363 at 25° from the normal to the ab plane, with a harmonic mean of 190.", "In this method it has few carriers, whose number rests on a slight overlap of the bands, so these figures are only rough.", "The remaining notes are on the crystal's structure and ground state.", "The ground state's bands, in r²SCAN+rVV10, touch or overlap only slightly, and that functional can close a real gap."]}, "run_times": {"this_property": ["r²SCAN+rVV10 single point with band energies, 5 runs (6 atoms, 288 k-points): from 8 s (bands at 137 k-points) to 12 s (bands at 320 k-points) on 16 vCPUs (AMD EPYC), summing to 50 s.", "BoltzTraP2, band interpolation and Boltzmann transport, 3 runs (6 atoms, 3 bands): from 2 s (137 irreducible k-points) to 5 s (913 irreducible k-points) on 4 vCPUs, summing to 9 s.", "Together these used 14 vCPU-minutes."]}}